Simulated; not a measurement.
{"material": "amorphous Al₅₂B₄₈ oxynitride with 49% N", "nominal_atomic_percent": {"Al": 23.58, "B": 21.77, "N": 26.78, "O": 27.87}, "how_its_cells_were_made": "The learned potential PET-MAD-S 1.6 cooled 6 melts of about 97 atoms (starting temperature 3400 to 4000 K) at 95 to 110 K/ps, with its pressure corrected to DFT's, to 45% of their starting temperature, and then to 300 K in a few ps. VASP, in r²SCAN+rVV10 without spin, then relaxed each glass's atoms and volume at 0 K. Springs kept the hot anions from pairing. So fast a quench leaves more disorder than a real glass has, and the composition may really crystallise or unmix.", "caution": "Some of these results are doubtful; see the notes after them.", "cell": "Number 1 of 6. One cell's values scatter about the glass's.", "atoms_in_the_cell": {"Al": 23, "B": 21, "N": 26, "O": 27}, "structure": {"method": "A learned potential's quench, last relaxed in r²SCAN+rVV10 by our DFT code.", "cubic_cell_side_angstrom": 10.101, "positions_angstrom": {"Al": [[4.31, 7.0, 9.26], [8.95, 5.85, 8.6], [9.32, 4.27, 0.65], [10.1, 1.54, 9.75], [0.14, 5.91, 3.29], [4.68, 8.82, 7.04], [5.4, 2.0, 10.0], [3.9, 6.02, 6.63], [2.29, 0.5, 5.29], [7.29, 3.44, 8.26], [9.9, 8.81, 4.52], [8.71, 8.68, 2.16], [9.84, 4.59, 6.3], [7.21, 0.15, 8.63], [1.52, 5.46, 9.08], [6.25, 5.86, 4.66], [7.45, 3.29, 5.31], [5.26, 5.55, 1.63], [0.07, 9.6, 7.45], [2.91, 3.79, 2.74], [2.89, 7.92, 4.49], [7.6, 8.13, 6.47], [5.85, 8.13, 3.46]], "B": [[4.74, 4.48, 8.71], [6.35, 0.27, 2.39], [7.76, 4.61, 2.94], [2.24, 8.21, 9.19], [4.75, 9.94, 4.38], [1.84, 5.28, 4.73], [3.18, 3.86, 0.38], [0.23, 6.94, 0.85], [4.35, 9.72, 9.61], [6.07, 8.34, 0.7], [2.39, 6.25, 1.21], [1.28, 2.93, 4.54], [0.71, 2.09, 6.98], [3.97, 3.98, 5.31], [6.51, 2.8, 1.99], [2.75, 1.41, 0.56], [8.84, 1.02, 3.63], [6.41, 6.09, 7.8], [4.75, 1.8, 5.91], [9.9, 8.91, 9.6], [6.74, 1.31, 4.62]], "N": [[1.19, 6.54, 1.87], [7.64, 4.78, 4.33], [3.99, 0.81, 0.12], [6.67, 1.84, 8.75], [3.39, 5.12, 1.47], [0.98, 8.64, 8.73], [6.0, 4.77, 8.12], [5.58, 7.04, 0.5], [6.08, 0.28, 3.86], [9.62, 8.21, 0.69], [4.17, 0.4, 5.67], [3.66, 8.77, 8.76], [9.39, 10.04, 3.16], [6.73, 8.95, 1.94], [9.15, 8.96, 6.13], [2.55, 6.96, 9.95], [9.1, 10.05, 9.02], [1.41, 4.11, 3.76], [6.12, 2.07, 5.62], [6.3, 1.52, 1.67], [4.51, 3.63, 9.8], [10.03, 5.9, 10.06], [4.2, 8.86, 3.68], [6.64, 4.14, 2.04], [8.05, 1.9, 4.25], [7.7, 6.63, 7.56]], "O": [[0.39, 5.38, 7.69], [6.44, 9.33, 7.24], [0.65, 3.03, 5.89], [5.02, 5.08, 5.64], [8.33, 3.73, 6.75], [0.2, 2.39, 8.15], [9.47, 2.58, 0.85], [2.96, 2.62, 1.37], [2.0, 3.97, 9.77], [2.42, 6.36, 4.06], [3.9, 2.83, 6.21], [2.72, 4.84, 5.82], [5.29, 7.01, 7.63], [1.57, 9.07, 4.74], [0.38, 5.72, 5.11], [1.54, 0.97, 0.23], [9.28, 7.49, 3.43], [8.96, 4.93, 2.32], [6.59, 7.59, 5.05], [4.1, 3.65, 3.97], [1.2, 0.81, 6.71], [8.27, 4.37, 9.34], [3.52, 7.69, 6.16], [5.84, 9.38, 9.79], [1.79, 1.75, 4.21], [3.64, 5.39, 8.31], [5.6, 6.41, 3.13]]}}, "density": {"method": "The volume that VASP's r²SCAN+rVV10 gave after the learned potential's quench.", "known_error": "It was 4% from the measured density (root mean square) in 45 oxide glasses and dense films.", "g_per_cm3": 2.65}, "thermal_conductivity": {"method": "Calculated by the harmonic theory of Allen and Feldman, in r²SCAN+rVV10 without spin, by our plane-wave PAW DFT code. That relaxed the cell's atoms again at its volume, to 0.003 eV/Å, and found its force constants by perturbation theory, at 500 eV and Γ. They were interpolated to 4×4×4 wavevectors, with the long-ranged forces of the Born charges. A mode's diffusivity sums its couplings to the others by the heat flux, and we gave that sum's delta function a Gaussian's standard deviation of 1.9 meV, which is four spacings of the lower half of the modes. The modes have Bose–Einstein statistics, and the structure is frozen at every temperature. Anharmonicity, the long free paths of sound waves, any electrons' heat and a film's interfaces are left out.", "known_error": "It usually reads low, and it failed its check on films. For about 55 bulk oxide glasses at room temperature, it gave a median 0.8 of the measured value, and 0.65 to 1.1 for eight in ten. About a quarter of those were measured as diffusivities, which we multiplied by our own heat capacities. For 19 oxide and nitride films the median was 0.8 too, but that range was 0.5 to 1.6, and it predicted the changes between one laboratory's films no better than assuming none. In–Zn and In–Ga–Zn oxides read 0.45 to 0.75, and no oxide of Hf or Zr could be checked. Other temperatures are nearly unchecked, and the cold values can be much lower still, as Si₃N₄'s was at 100 K.", "at_300_k_w_per_m_k": 1.12, "along_x_y_and_z_at_300_k_w_per_m_k": [1.12, 1.23, 1.0], "by_temperature_w_per_m_k": {"100 K": 0.438, "150 K": 0.682, "200 K": 0.869, "250 K": 1.01, "300 K": 1.12, "400 K": 1.26, "500 K": 1.34, "600 K": 1.4}}, "dielectric_response": {"method": "Perturbation theory in r²SCAN+rVV10 by our DFT code, on a shifted 2×2×2 mesh, with the ions' part from the harmonic modes at Γ. One soft mode can dominate that part in a cell.", "known_error": "These weren't themselves checked against measurements. In 356 oxide cells both constants were a median 2% above those of a method in VASP, whose static constant erred by about 25% against measured oxides. That one was 1.6 to 1.8 times too high for five of nine films with much La or Zr, and only 0.4 to 0.6 of the four highest measured constants, those of Nb₂O₅, SrTa₂O₆, LaLuO₃ and a bismuth borate.", "electronic_dielectric_constant": 3.25, "static_dielectric_constant": 7.33, "mean_born_charges_e": {"Al": 2.75, "B": 2.05, "N": -2.14, "O": -1.88}}, "notes_on_the_results": {"caution": ["In this cell, as last relaxed in r²SCAN+rVV10 by our DFT code, boron has only two neighbours within 2 Å at 2 of 21 sites. The learned potential's fast quench often leaves such atoms, which a real glass needn't have. In r²SCAN+rVV10, cells with them typically have a harmonic mode at 1,800 to 2,100 cm⁻¹, which cells without them lack."]}, "run_times": ["r²SCAN+rVV10 relaxation, perturbation theory with a field and Allen–Feldman sums in our DFT code (97 atoms): 297 s on 16 vCPUs (AMD EPYC)."]}